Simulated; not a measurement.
{"formula": "C13H10CrO5S", "space_group": "P-1", "property": "relaxed structure and formation energy", "method": {"name": "r²SCAN+rVV10", "program": "dft", "known_error": "On molecular and organic crystals with hydrogen in our tests, none with a Hubbard U, it put 14 formation energies 0.1 eV per atom below their measured enthalpies, and made volumes 5% too small, on average. Its competing phases and elements may have used any of our builds. Put on one zero, their energies agreed within 0.13 meV per atom in nine of ten, but about one magnetic run in fifty ended in another state."}, "notes": ["The hull is built from a list of measured and predicted phases of these elements, in the same method. Most of those were relaxed by a learned potential and then loosely by DFT, which in a few left the potential's cell as it was.", "In our tests the cohesive energies of 22 transition metals missed by 0.4 eV per atom on average, and a compound carries its elements' errors in proportion.", "The formation energy leaves out zero-point energy, which matters with so much hydrogen.", "The cohesive energy is relative to free atoms, and not to free molecules.", "An organic compound can lie far above the hull and still keep, since its bonds change only over high barriers.", "The groups are judged by their atoms' distances, and leave out bonds to metals.", "A label such as H1 counts that element's sites, in the structure's order.", "Our list of phases has no other structure of this formula, so none was compared."], "caution": "Some of these results are doubtful; see the notes after them.", "values": {"formation_energy_eV_per_atom": -0.269, "energy_above_hull_meV_per_atom": 351, "cohesive_energy_eV_per_atom": 5.09, "band_gap_eV": 1.84, "gap_is_direct": true, "least_direct_gap_eV": 1.84, "density_g_per_cm3": 1.67, "volume_Å3_per_atom": 10.94, "magnetic_order": "none", "covalent_groups_of_non_metals_per_formula_unit": {"C9H10OS": 1, "CO": 4}, "dimensions_of_bonding": 0, "is_polar": false, "nearest_neighbours_Å": {"H–C": 1.08, "C–O": 1.15, "C–C": 1.38, "C–S": 1.76, "Cr–C": 1.82}, "neighbours": {"Cr": "5 C at 1.82 to 2.03 Å and 1 S at 2.38 Å [CrC₅S octahedron, uneven bonds, angles 81 to 102°]", "H1, H2, H3, H4, H5, H6, H7, H8, H9 and H10": "1 C at 1.08 to 1.09 Å", "C1, C2, C3 and C8": "1 O at 1.15 to 1.16 Å and 1 Cr at 1.82 to 1.88 Å (O–C–Cr 172 to 178°)", "C4": "3 H at 1.09 Å and 1 S at 1.81 Å", "C5, C6, C7 and C12": "1 H at 1.08 to 1.09 Å and 2 C at 1.38 to 1.40 Å (C–C–C 119 to 120°)", "C9": "1 O at 1.31 Å, 1 C at 1.48 Å (O–C–C 108°) and 1 Cr at 2.03 Å", "C10": "2 C at 1.39 and 1.40 Å (122° apart) and 1 S at 1.76 Å", "C11": "3 H at 1.09 Å and 1 O at 1.43 Å", "C13": "3 C (2 at 1.40 and 1 at 1.48 Å)", "O1, O2, O3 and O4": "1 C at 1.15 to 1.16 Å", "O5": "2 C at 1.31 and 1.43 Å (121° apart)", "S": "2 C at 1.76 and 1.81 Å (101° apart) and 1 Cr at 2.38 Å"}, "lowest_mixture_of_other_formulas": [{"formula": "C", "share_of_atoms": 0.425}, {"formula": "H2O", "space_group": "R-3", "share_of_atoms": 0.4, "formation_energy_eV_per_atom": -1.067, "structure_is_from": "the Materials Project"}, {"formula": "Cr(OH)3", "space_group": "R-3", "share_of_atoms": 0.078, "formation_energy_eV_per_atom": -1.597, "structure_is_by_analogy": true}, {"formula": "Cr2S3", "space_group": "R-3", "share_of_atoms": 0.056, "formation_energy_eV_per_atom": -1.059, "structure_is_from": "the Materials Project"}, {"formula": "CH4", "space_group": "I-43m", "share_of_atoms": 0.042, "formation_energy_eV_per_atom": -0.258, "structure_is_from": "the Materials Project"}], "energy_above_that_mixture_meV_per_atom": 351}, "structure": {"cell": {"a": 7.325, "b": 9.429, "c": 10.589, "alpha": 70.89, "beta": 73.57, "gamma": 77.42}, "sites": [["Cr", "2i", 0.1668, 0.2994, 0.2375], ["H", "2i", 0.0277, 0.0759, 0.0723], ["H", "2i", 0.0895, 0.1941, 0.6734], ["H", "2i", 0.174, 0.8964, 0.1066], ["H", "2i", 0.2418, 0.9435, 0.6402], ["H", "2i", 0.2826, 0.0668, 0.018], ["H", "2i", 0.2655, 0.3446, 0.7386], ["H", "2i", 0.3111, 0.4305, 0.4337], ["H", "2i", 0.3986, 0.7516, 0.2363], ["H", "2i", 0.4816, 0.4873, 0.2742], ["H", "2i", 0.4413, 0.5805, 0.5677], ["C", "2i", 0.0038, 0.6943, 0.5945], ["C", "2i", 0.0402, 0.659, 0.8444], ["C", "2i", 0.1582, 0.4999, 0.218], ["C", "2i", 0.1641, 0.0163, 0.0968], ["C", "2i", 0.2341, 0.1502, 0.6868], ["C", "2i", 0.3189, 0.0098, 0.6685], ["C", "2i", 0.334, 0.2354, 0.7231], ["C", "2i", 0.3452, 0.3298, 0.0674], ["C", "2i", 0.4021, 0.2039, 0.3161], ["C", "2i", 0.3974, 0.961, 0.2765], ["C", "2i", 0.459, 0.4099, 0.3775], ["C", "2i", 0.4792, 0.8185, 0.2611], ["C", "2i", 0.4957, 0.0499, 0.3103], ["O", "2i", 0.1123, 0.6716, 0.4976], ["O", "2i", 0.1383, 0.6291, 0.2057], ["O", "2i", 0.1686, 0.6371, 0.8945], ["O", "2i", 0.4586, 0.354, 0.9654], ["O", "2i", 0.5049, 0.2573, 0.3689], ["S", "2i", 0.1613, 0.0403, 0.2602]], "relaxed_in": "r²SCAN+rVV10", "before_relaxation": {"source": "a measured one from the Crystallography Open Database", "space_group": "P-1", "cell": {"a": 7.477, "b": 9.591, "c": 11.09, "alpha": 73.08, "beta": 72.89, "gamma": 77.19}, "sites": [["Cr", "2i", 0.1649, 0.2986, 0.2339], ["H", "2i", 0.0548, 0.0587, 0.0781], ["H", "2i", 0.126, 0.1786, 0.6729], ["H", "2i", 0.1901, 0.9086, 0.1026], ["H", "2i", 0.2706, 0.9441, 0.6449], ["H", "2i", 0.2744, 0.0543, 0.0258], ["H", "2i", 0.2823, 0.3204, 0.7368], ["H", "2i", 0.3092, 0.4264, 0.4272], ["H", "2i", 0.4117, 0.7663, 0.2354], ["H", "2i", 0.4586, 0.4824, 0.2984], ["H", "2i", 0.4807, 0.5798, 0.5699], ["C", "2i", 0.0061, 0.703, 0.6017], ["C", "2i", 0.0382, 0.6558, 0.8454], ["C", "2i", 0.1516, 0.4958, 0.2211], ["C", "2i", 0.1754, 0.0125, 0.0955], ["C", "2i", 0.2498, 0.1403, 0.6876], ["C", "2i", 0.3345, 0.0014, 0.6722], ["C", "2i", 0.3432, 0.2247, 0.7243], ["C", "2i", 0.3439, 0.3256, 0.0702], ["C", "2i", 0.39, 0.2097, 0.3101], ["C", "2i", 0.3944, 0.9685, 0.2695], ["C", "2i", 0.4392, 0.4106, 0.3802], ["C", "2i", 0.4782, 0.827, 0.2569], ["C", "2i", 0.4867, 0.0567, 0.304], ["O", "2i", 0.1107, 0.6923, 0.5053], ["O", "2i", 0.1325, 0.6214, 0.2117], ["O", "2i", 0.1619, 0.6289, 0.8931], ["O", "2i", 0.455, 0.3468, 0.9739], ["O", "2i", 0.4879, 0.2607, 0.3657], ["S", "2i", 0.1639, 0.0447, 0.2503]]}}, "measured": ["Measured at an unlisted temperature: a = 7.477 Å, b = 9.591 Å, c = 11.090 Å, α = 73.08°, β = 72.89° and γ = 77.19° (Journal of Organometallic Chemistry, 1988; COD 1100299). The relaxed volume is 8.7% smaller. In the measured cell, the relaxed fractional coordinates put every atom but H within 0.24 Å of its measured place, and every H within 0.31 Å. A measured place of H is often rough, above all where it was found with X-rays, which hardly see H and put it too near the atom that it is bonded to."], "notes_on_the_results": {"notes": ["DFT reaches this structure both by itself and after a learned potential has taken the relaxation's first steps. No distortion of lower symmetry was looked for, except any that an order of spins or orbitals brings, so the crystal may be unstable against one.", "Its volume ends 9% smaller than in the measured structure from which it began. The calculation leaves out thermal and zero-point expansion.", "The strongest bonds, judged by their lengths, form separate CrH₁₀C₁₃O₅S groups, and the shortest contact between those is H–H at 2.29 Å. Between atoms other than H it is O–O at 3.00 Å.", "The formation energy is relative to antiferromagnetic bcc Cr, H₂ molecules, graphite, O₂ molecules and orthorhombic S₈.", "No moments survive from a start with parallel spins.", "The band gap is direct, at the zone-boundary point k = (0, 0.5, 0.5). The valence bands are as high at the zone-boundary point k = (0.5, 0.5, 0.5), to within 0.01 eV. Here k is in the reciprocal axes of the conventional cell.", "In our tests on crystals of molecules, so narrow a gap in r²SCAN+rVV10 was typically 25 to 40% narrower than HSE06's."]}, "run_times": {"relaxation_and_ground_state": ["The learned potential PET-OMat, first guess at the structure, which DFT may not use (60 atoms): 23 s on 4 vCPUs (AMD EPYC).", "r²SCAN+rVV10 single point, 2 runs (60 atoms, spin-polarised): 18 s (12 k-points) and 22 s (18 k-points) on 16 vCPUs (AMD EPYC).", "r²SCAN+rVV10 relaxation, 5 runs (60 atoms): from 12 s (18 k-points, 2 steps) to 67 s (12 k-points, 14 steps) on 16 vCPUs, summing to 2.3 min.", "r²SCAN+rVV10 single point with band energies, 2 runs (60 atoms, 18 k-points): 25 s (bands at 77 k-points) and 36 s (bands at 52 k-points) on 16 vCPUs.", "Together these used 66 vCPU-minutes."]}}